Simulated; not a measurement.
{"formula": "Y3CoGe7", "space_group": "Amm2", "property": "Bader charges", "method": {"name": "r²SCAN, with Bader's analysis of the density", "program": "our DFT code", "known_error": "In our tests on over 100 crystals, our DFT code's and VASP's mean charges of an element differed by 0.01 e in the median, and by about 0.3 e at most, in perchlorates, where our DFT code's match a calculation with all the electrons."}, "notes": ["Sites are numbered by element in the order of the structure's list, and are given only where an element's atoms differ by 0.05 e or more.", "A Bader charge is not an oxidation state: in a salt it's usually smaller, and in an alloy it also counts how the atoms share the space.", "Our own script averages the atoms' charges, and gives any maximum of the density on a bond between two like atoms of a non-metal or metalloid to those atoms.", "Electrons between the atoms, as in an electride, count as an atom's unless the density has a maximum there.", "The remaining notes are on the crystal's structure and ground state.", "r²SCAN puts the magnetic metals Cr, Fe and Co too low in energy beside many of their compounds, so one that has been made can seem unstable, most of all where that element is among its competing phases."], "values": {"mean_charges_e": {"Y": 1.63, "Co": -0.57, "Ge": -0.62}, "charges_of_unlike_sites_e": {"Y1": 1.63, "Y2": 1.69, "Y3": 1.58, "Ge1": -0.57, "Ge2": -0.54, "Ge3": -0.38, "Ge4": -0.53, "Ge5": -0.34, "Ge6": -1.01, "Ge7": -0.96}, "mean_basin_volumes_Å3": {"Y": 15.4, "Co": 13.9, "Ge": 21.8}}, "structure": {"cell": {"a": 4.142, "b": 4.063, "c": 25.279}, "sites": [["Y", "2a", 0, 0, 0], ["Y", "2a", 0, 0, 0.369], ["Y", "2b", 0.5, 0, 0.6858], ["Co", "2b", 0.5, 0, 0.8127], ["Ge", "2a", 0, 0, 0.1806], ["Ge", "2a", 0, 0, 0.5926], ["Ge", "2a", 0, 0, 0.7737], ["Ge", "2b", 0.5, 0, 0.0911], ["Ge", "2b", 0.5, 0, 0.2736], ["Ge", "2b", 0.5, 0, 0.4667], ["Ge", "2b", 0.5, 0, 0.9036]], "relaxed_in": "r²SCAN", "starting_structure": "a calculated one, made by putting other elements into a structure from the Materials Project or the Crystallography Open Database and relaxing it with the learned potential PET-OMat"}, "ground_state": {"method": "r²SCAN", "program": "our DFT code", "energy_above_hull_meV_per_atom": 66, "magnetic_order": "none"}, "run_times": {"this_property": ["Our DFT code, r²SCAN single point with Bader charges (11 atoms, 480 k-points): 17 s on 16 vCPUs (AMD EPYC)."]}}